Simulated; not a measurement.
{"formula": "Gd2Fe17N3", "space_group": "R-3m", "property": "orbital make-up of the electronic states", "method": {"name": "r²SCAN, with Löwdin's projections of the states", "program": "our DFT code", "known_error": "In our tests on 61 crystals, our DFT code and VASP agreed within 0.05 eV on a centre and 1 point on a share nine times in ten, but another choice of orbitals often changes a share by 10 to 60% of itself, and typically moves a centre by 0.1 eV, or by 0.3 for an early metal's d and 0.7 for a metal's p."}, "notes": ["Our DFT code projects the states on free atoms' orbitals, made orthogonal by Löwdin's method, and our own script averages over energy, so counts and shares are approximate.", "A shell's centre is the mean energy of the middle 80% of its filled states, over all its element's atoms, and its marks are the means around their 10% and 90% points. Its count includes its share of the bonds, so a formally empty shell has one too.", "What a shell has below the lowest energy that is counted, as in the 2s bands of N, O and F, is left out, so its count can be short.", "r²SCAN puts Gd's filled 4f states about 3 eV too high, and its empty ones too low.", "Energies are from the Fermi level, and states are counted down to −12 eV. A shell may have gaps between its marks, so its centre is a mean and needn't be a level. Weight in a distant band can pull a mark far out, and the centre too.", "Densities of states are of both spins, and are converged to about 5%, except beside narrow peaks and in dips. Those at the Fermi level are averaged over about 0.1 eV, so beside a steep edge they take in its tail.", "The rest of the states lies in shells that aren't named, such as most elements' outer s, or in no orbital, as between the atoms. Most metals' empty p shells aren't projected on, so their neighbours' counts and shares take in part of that weight.", "The d shell of Gd is wide enough to take in part of the neighbours' states, so its weight in the filled states and at the Fermi level can be too high.", "These states are calculated without spin–orbit coupling, which would split Gd 4f.", "The remaining notes are on the crystal's structure and ground state.", "r²SCAN can give a metal moments that are too large, or that the real one lacks, and can choose the wrong order.", "r²SCAN puts the magnetic metals Cr, Fe and Co too low in energy beside many of their compounds, so this crystal's energy above the hull may be too high."], "structure": {"cell": {"a": 8.72, "c": 12.59}, "sites": [["Gd", "6c", 0, 0, 0.3416], ["Fe", "6c", 0, 0, 0.0956], ["Fe", "9d", 0.5, 0, 0.5], ["Fe", "18f", 0.2827, 0, 0], ["Fe", "18h", 0.1621, 0.8379, 0.1799], ["N", "9e", 0.5, 0, 0]], "relaxed_in": "r²SCAN", "starting_structure": "a calculated one from the Open Quantum Materials Database"}, "values": {"filled_shells": {"Gd 5d": {"electrons_per_atom": 2.2, "centre_eV": -2.7, "lower_mark_eV": -6.4, "upper_mark_eV": -0.7}, "Gd 4f": {"electrons_per_atom": 7.0, "centre_eV": -4.84, "lower_mark_eV": -5.0, "upper_mark_eV": -4.7}, "Fe 3d": {"electrons_per_atom": 6.7, "centre_eV": -2.69, "lower_mark_eV": -4.8, "upper_mark_eV": -0.9}, "N 2p": {"electrons_per_atom": 4.3, "centre_eV": -5.43, "lower_mark_eV": -7.0, "upper_mark_eV": -1.7}}, "states_at_the_fermi_level_per_eV_per_atom": 0.4, "mean_states_per_eV_per_atom_in_ranges_from_the_fermi_level": {"−1.5 to 0 eV": 0.98, "−0.3 to 0 eV": 0.42, "0 to 0.3 eV": 0.4, "0 to 1.5 eV": 0.63}, "shares_at_the_fermi_level_percent": {"Fe 3d": 64, "N 2p": 9, "Gd 5d": 6, "Gd 4f": 1, "the rest": 21}, "states_at_the_fermi_level_per_eV_per_atom_of_its_element": {"Gd 5d": 0.25, "Gd 4f": 0.036, "Fe 3d": 0.33, "N 2p": 0.26}}, "ground_state": {"method": "r²SCAN", "program": "our DFT code", "energy_above_hull_meV_per_atom": 92, "magnetic_order": "ferrimagnetic"}, "notes_on_the_results": {"notes": ["Within 1.5 eV of the Fermi level the density of states, per eV and atom and averaged over about 0.1 eV, is highest (1.67) at −1.25 eV. Within 1.5 eV of the Fermi level it is lowest (0.38) at −0.15 eV."]}, "run_times": {"this_property": ["Our DFT code, r²SCAN single point with density of states (22 atoms, 6×6×6 k-mesh, 10×10×10 k-mesh for the density of states, spin-polarised): 2.0 min on 16 vCPUs (AMD EPYC)."]}}